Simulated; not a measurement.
{"formula": "TiIrPtZn", "space_group": "I-4m2", "property": "orbital make-up of the electronic states", "method": {"name": "r²SCAN, with Löwdin's projections of the states", "program": "our DFT code", "known_error": "In our tests on 61 crystals, our DFT code and VASP agreed within 0.05 eV on a centre and 1 point on a share nine times in ten, but another choice of orbitals often changes a share by 10 to 60% of itself, and typically moves a centre by 0.1 eV, or by 0.3 for an early metal's d and 0.7 for a metal's p."}, "notes": ["Our DFT code projects the states on free atoms' orbitals, made orthogonal by Löwdin's method, and our own script averages over energy, so counts and shares are approximate.", "A shell's centre is the mean energy of the middle 80% of its filled states, over all its element's atoms, and its marks are the means around their 10% and 90% points. Its count includes its share of the bonds, so a formally empty shell has one too.", "In our tests against measurement (in arXiv:1505.05245 and arXiv:2007.11150), r²SCAN put the d states of Zn and Cd 1.6 to 3.2 eV too high.", "Energies are from the Fermi level, and states are counted down to −12 eV, or −17 for Ti 3d and Zn 3d. A shell may have gaps between its marks, so its centre is a mean and needn't be a level. Weight in a distant band can pull a mark far out, and the centre too.", "Densities of states are of both spins, and are converged to about 5%, except beside narrow peaks and in dips. Those at the Fermi level are averaged over about 0.1 eV, so beside a steep edge they take in its tail.", "The rest of the states lies in shells that aren't named, such as most elements' outer s, or in no orbital, as between the atoms. Most metals' empty p shells aren't projected on, so their neighbours' counts and shares take in part of that weight.", "These states are calculated without spin–orbit coupling, which would split Ir 5d and Pt 5d."], "structure": {"cell": {"a": 4.038, "c": 7.059}, "sites": [["Ti", "2a", 0, 0, 0], ["Ir", "2c", 0, 0.5, 0.25], ["Pt", "2d", 0, 0.5, 0.75], ["Zn", "2b", 0, 0, 0.5]], "relaxed_in": "r²SCAN", "starting_structure": "a calculated one from the Alexandria database"}, "values": {"filled_shells": {"Ti 3d": {"electrons_per_atom": 2.9, "centre_eV": -2.84, "lower_mark_eV": -5.9, "upper_mark_eV": -0.6}, "Ir 5d": {"electrons_per_atom": 8.2, "centre_eV": -3.03, "lower_mark_eV": -5.7, "upper_mark_eV": -1.4}, "Pt 5d": {"electrons_per_atom": 9.0, "centre_eV": -4.12, "lower_mark_eV": -6.2, "upper_mark_eV": -1.9}, "Zn 3d": {"electrons_per_atom": 9.9, "centre_eV": -7.51, "lower_mark_eV": -7.8, "upper_mark_eV": -6.4}}, "states_at_the_fermi_level_per_eV_per_atom": 0.31, "mean_states_per_eV_per_atom_in_ranges_from_the_fermi_level": {"−1.5 to 0 eV": 0.46, "−0.3 to 0 eV": 0.3, "0 to 0.3 eV": 0.31, "0 to 1.5 eV": 0.61}, "shares_at_the_fermi_level_percent": {"Ti 3d": 45, "Ir 5d": 17, "Pt 5d": 11, "Zn 3d": 1, "the rest": 27}, "states_at_the_fermi_level_per_eV_per_atom_of_its_element": {"Ti 3d": 0.55, "Ir 5d": 0.21, "Pt 5d": 0.13, "Zn 3d": 0.01}}, "ground_state": {"method": "r²SCAN", "program": "our DFT code", "energy_above_hull_meV_per_atom": 4, "magnetic_order": "none"}, "notes_on_the_results": {"notes": ["Within 1.5 eV of the Fermi level the density of states, per eV and atom and averaged over about 0.1 eV, is highest (1.47) at +1.05 eV. Within 1.5 eV of the Fermi level it is lowest (0.23) at +0.70 eV."]}, "run_times": {"this_property": ["Our DFT code, r²SCAN single point with density of states (4 atoms, 10×10×10 k-mesh, 19×19×19 k-mesh for the density of states): 46 s on 4 vCPUs (AMD EPYC)."]}}